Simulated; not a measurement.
{"formula": "Li2SrVCl6", "space_group": "R3", "property": "magnetic ground state among collinear orders", "method": {"name": "r²SCAN+U (U = 1 eV on V)", "program": "dft", "known_error": "On oxides and halides with a U in our tests, it told rightly whether a magnet has a net moment or is an antiferromagnet in 158 of 184, missed measured ordered moments by 0.3 μB on average, and gave an order to 10 of 11 that really have none. Its competing phases and elements may have used any of our builds. Put on one zero, their energies agreed within 0.13 meV per atom in nine of ten, but about one magnetic run in fifty ended in another state."}, "notes": ["The moments are spins alone, and a site's is that within a sphere whose radius is about 0.4 of its atom's shortest bond.", "In our tests on five chlorides and bromides, the gap in r²SCAN with a U was up to 1.5 eV too narrow."], "caution": "Some of these results are doubtful; see the notes after them.", "structure": {"cell": {"a": 6.592, "c": 18.139}, "sites": [["Li", "3a", 0, 0, 0], ["Li", "3a", 0, 0, 0.4864], ["Sr", "3a", 0, 0, 0.1995], ["V", "3a", 0, 0, 0.6871], ["Cl", "9b", 0.0025, 0.3328, 0.7589], ["Cl", "9b", 0.0173, 0.6211, 0.2673]], "relaxed_in": "r²SCAN+U (U = 1 eV on V)", "starting_structure": "a calculated one from the Alexandria database"}, "values": {"magnetic_order": "ferromagnetic", "kind_of_order_is_decided_in_this_method": false, "net_moment_μB_per_formula_unit": 3.0, "magnetisation_T": 0.15, "site_moments_μB": {"V": 2.52}}, "ground_state": {"method": "r²SCAN+U", "program": "dft", "energy_above_hull_meV_per_atom": 53}, "notes_on_the_results": {"notes": ["The lowest orders that were compared lie within 1 meV per magnetic atom of each other, so in this method the crystal would order only below about 10 K, if at all, unless other pairs of spins couple more strongly.", "The magnetic order is undecided, since the lowest states are too close to rank with confidence. One of them has opposed spins and no net moment, and the values are for another.", "This is the lowest state found from five collinear starts. With the full k-points, and relaxed only where that promised a gain, the best other state, in which the share of V–V pairs that are opposed is none at 6.59 Å and all at 7.14 Å, lies within 0.1 meV per V of it. The gap depends on the order: in r²SCAN+U and on the same k-points, another state, with opposed spins and no net moment, has a gap that is 0.09 eV wider."]}}